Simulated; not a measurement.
{"formula": "CsV3O8", "space_group": "P2_1/m", "property": "Seebeck coefficient against doping and temperature", "of": {"carriers": "holes"}, "method": {"name": "Boltzmann equation at a constant relaxation time, on HSE06's bands with spin–orbit coupling, as our own script fitted them to its levels and r²SCAN's", "program": "The DFT code and BoltzTraP2 26.3.1", "known_error": "In our only tests with gaps over 1 eV in r²SCAN, on three oxides and TiCoSb, whose gaps reach 2.2 eV, it fell short of all 14 measured coefficients, typically by a third."}, "notes": ["BoltzTraP2 interpolated the bands from 129 k-points that symmetry leaves distinct, and misses further points near the edges by about 2 meV.", "Each mass is that of one parabolic band with as many holes and the same conductivity or Seebeck coefficient.", "While one sign of carrier conducts, the coefficient depends on how the relaxation time changes with energy, and not on its length. The second set of values has scattering in proportion to the density of states, which in doped crystals missed measurements by more, nearly always falling short, and sometimes had the wrong sign.", "Doping only moves the Fermi level in the static crystal's bands, which is crude at 10²¹ per cm³. Phonon drag and polarons are left out, and whether the crystal can be so doped or so heated isn't calculated.", "The remaining notes are on the crystal's structure and ground state.", "In our tests on thirteen oxides of pentavalent V, the gap in r²SCAN was from 13% narrower than the measured one to 30% wider, and more often wider."], "caution": "Some of these results are doubtful; see the notes after them.", "structure": {"cell": {"a": 5.033, "b": 8.519, "c": 8.298, "beta": 96.35}, "sites": [["Cs", "2e", 0.0645, 0.25, 0.4463], ["V", "2e", 0.0816, 0.25, 0.9371], ["V", "4f", 0.4331, 0.5566, 0.1719], ["O", "2e", 0.4288, 0.25, 0.7631], ["O", "2e", 0.8938, 0.25, 0.0784], ["O", "4f", 0.1079, 0.6024, 0.2084], ["O", "4f", 0.3223, 0.0892, 0.9967], ["O", "4f", 0.4454, 0.5562, 0.685]], "relaxed_in": "r²SCAN", "starting_structure": "a calculated one from the Materials Project"}, "values": {"net_doping_per_cm3": [1e+18, 1e+19, 1e+20, 1e+21], "seebeck_coefficient_microvolt_per_K": {"300 K": [787, 589, 390, 187], "600 K": [818, 620, 421, 218], "900 K": [841, 643, 444, 244]}, "seebeck_coefficient_with_scattering_by_density_of_states_microvolt_per_K": {"300 K": [775, 576, 378, 182], "600 K": [820, 622, 423, 223], "900 K": [850, 652, 453, 254]}, "seebeck_coefficient_by_axis_microvolt_per_K": {"best conducting": {"300 K": [796, 598, 398, 191], "600 K": [811, 612, 413, 208], "900 K": [825, 626, 427, 225]}, "second": {"300 K": [774, 576, 378, 180], "600 K": [831, 632, 434, 235], "900 K": [866, 667, 469, 271]}, "third": {"300 K": [731, 533, 338, 166], "600 K": [830, 632, 434, 243], "900 K": [889, 691, 493, 298]}}, "conductivity_over_relaxation_time_1e18_per_ohm_m_s": {"300 K": [0.0031, 0.031, 0.31, 3.2], "600 K": [0.0028, 0.028, 0.28, 2.7], "900 K": [0.0024, 0.024, 0.24, 2.3]}, "conductivity_over_relaxation_time_by_axis_1e18_per_ohm_m_s": {"best conducting": {"300 K": [0.0059, 0.059, 0.6, 6.3], "600 K": [0.0054, 0.054, 0.53, 5.2], "900 K": [0.0044, 0.044, 0.44, 4.2]}, "second": {"300 K": [0.0032, 0.032, 0.32, 3.1], "600 K": [0.0029, 0.029, 0.29, 2.8], "900 K": [0.0028, 0.028, 0.27, 2.7]}, "third": {"300 K": [0.0002, 0.002, 0.019, 0.16], "600 K": [0.00015, 0.0015, 0.015, 0.14], "900 K": [0.00015, 0.0015, 0.015, 0.15]}}, "fermi_level_below_the_valence_band_top_eV": {"300 K": [-0.18, -0.12, -0.06, 0.01], "600 K": [-0.4, -0.28, -0.16, -0.03], "900 K": [-0.63, -0.45, -0.27, -0.08]}, "conductivity_mass_in_electron_masses": {"300 K": [9.0, 9.0, 9.0, 8.8], "600 K": [10, 10, 10, 10], "900 K": [12, 12, 12, 12]}, "seebeck_mass_in_electron_masses": {"300 K": [9.7, 9.7, 9.6, 8.6], "600 K": [6.2, 6.2, 6.1, 5.6], "900 K": [4.9, 4.9, 4.9, 4.6]}, "highest_power_factor_over_relaxation_time_1e10_W_per_m_K2_s": {"300 K": 11, "600 K": 13, "900 K": 14}, "doping_at_that_power_factor_per_cm3": {"300 K": 1e+21, "600 K": 1e+21, "900 K": 1e+21}, "seebeck_coefficient_at_that_power_factor_microvolt_per_K": {"300 K": 187, "600 K": 218, "900 K": 244}, "gap_of_these_bands_eV": 3.45}, "ground_state": {"method": "r²SCAN", "program": "dft", "energy_above_hull_meV_per_atom": 0, "magnetic_order": "none"}, "notes_on_the_results": {"notes": ["The holes are so heavy that they may hop rather than move in bands, which the calculation assumes.", "The bands are r²SCAN's, corrected by a fit to HSE06's own levels at 49 k-points. Near the edges the fit misses a point that is left out of it by about 8 meV, on average.", "The bands have a gap of 3.45 eV, against a gap of 2.30 eV in r²SCAN with spin–orbit coupling.", "Within 0.3 eV of their top, the valence bands have maxima at Γ (one valley), at the zone-boundary point k = (0, 0.5, 0) (one valley, 0.04 eV lower), at the zone-boundary point k = (0.5, 0.5, 0) (one valley, 0.20 eV lower), at a point near k = (0.5, 0.23, 0) (2 valleys, 0.25 eV lower) and further off at other points. Here k is in the reciprocal axes of the conventional cell. Near the valence band's top the fit misses one of HSE06's own levels by 28 meV, so a valley there may be only the fit's, and the holes' masses and coefficients may be well off. Valleys with a barrier of under 15 meV between them count as one.", "The values without an axis are for grains of all orientations side by side. In so low a symmetry the axes are the conductivity's principal ones, which are found anew at each doping and temperature. It can conduct under 5% as well along the third as it does at best, so the coefficient there is of little use.", "The highest power factor is sought among the dopings of 10¹⁷ to 10²¹ per cm³ that give the coefficient the carriers' own sign, and leave the Fermi level within 0.5 eV of the gap. At 300, 600 and 900 K it is still rising at one of those limits.", "The remaining notes are on the crystal's structure and ground state.", "Learned potentials relaxed some other structures of this formula and put them higher, and DFT didn't calculate them, so one may still be lower."]}, "run_times": {"this_property": ["r²SCAN+SOC single point with band energies, 5 runs (24 atoms, 36 k-points): from 20 s (bands at 21 k-points) to 80 s (bands at 55 k-points) on 16 vCPUs, summing to 4.0 min.", "Gaussian-process model of a hybrid's correction to the bands, 4 runs: 1 to 3 s each on 4 vCPUs (AMD EPYC), summing to 7 s.", "HSE06+SOC single point with band energies, 4 runs (24 atoms, 12 k-points, light settings): from 1.8 min (bands at 9 k-points) to 2.4 min (bands at 12 k-points) on 32 vCPUs (Intel Xeon), summing to 8.4 min.", "BoltzTraP2, band interpolation and Boltzmann transport (24 atoms, 18 bands, 129 irreducible k-points): 4 s on 4 vCPUs (AMD EPYC).", "BoltzTraP2, band interpolation and search for valleys (24 atoms, 18 bands, 129 irreducible k-points): 2 s on 4 vCPUs (AMD EPYC).", "Together these used 5.6 vCPU-hours."]}}